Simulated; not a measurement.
{"formula": "Ba3Si4", "space_group": "P4_2/mnm", "property": "electric field gradients and quadrupole couplings", "method": {"name": "r²SCAN", "program": "dft", "known_error": "In our tests on 74 crystals, 83 quadrupole couplings of various elements lay typically 10% from the measured ones, and within 25% four times in five, though small ones can be far off."}, "notes": ["The gradients are for atoms at rest. Vzz is the tensor's principal value of largest size. A coupling is the size of eQVzz/h, for the isotope's tabulated quadrupole moment Q (Stone, IAEA, INDC(NDS)-0833, 2021). A site's number counts its element's sites in the structure's order."], "caution": "Some of these results are doubtful; see the notes after them.", "values": {"sites": {"Ba1": {"Vzz_1e21_V_per_m2": 1.0, "asymmetry": 0.0, "Vzz_axis": "along c", "isotope": "137Ba", "quadrupole_coupling_size_MHz": 5.72, "highest_NQR_line_MHz": 2.86}, "Ba2": {"Vzz_1e21_V_per_m2": -7.17, "asymmetry": 0.72, "Vzz_axis": "along c", "isotope": "137Ba", "quadrupole_coupling_size_MHz": 40.9, "highest_NQR_line_MHz": 22.2}, "Ba3": {"Vzz_1e21_V_per_m2": -5.78, "asymmetry": 0.81, "Vzz_axis": "at right angles to c", "isotope": "137Ba", "quadrupole_coupling_size_MHz": 33.0, "highest_NQR_line_MHz": 18.2}, "Si1": {"Vzz_1e21_V_per_m2": -1.7, "asymmetry": 0.26}, "Si2": {"Vzz_1e21_V_per_m2": -2.6, "asymmetry": 0.72}}}, "structure": {"cell": {"a": 8.585, "c": 11.907}, "sites": [["Ba", "4d", 0, 0.5, 0.25], ["Ba", "4e", 0, 0, 0.1688], ["Ba", "4f", 0.3369, 0.3369, 0], ["Si", "8i", 0.1029, 0.7001, 0], ["Si", "8j", 0.2005, 0.2005, 0.3545]], "relaxed_in": "r²SCAN", "starting_structure": "a calculated one from the Materials Project"}, "ground_state": {"method": "r²SCAN", "program": "dft", "energy_above_hull_meV_per_atom": 0, "magnetic_order": "none"}, "notes_on_the_results": {"notes": ["Where the asymmetry is near 1, Vzz's sign and axis say little.", "The remaining notes are on the crystal's structure and ground state.", "In r²SCAN, a gap as narrow as this crystal's is often half the real one, or less."]}, "run_times": {"this_property": ["r²SCAN single point with electric field gradients (28 atoms, 54 k-points): 9 s on 16 vCPUs (AMD EPYC)."]}}